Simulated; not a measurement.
{"formula": "Tl5GaBr6", "space_group": "C2/m", "property": "orbital make-up of the electronic states", "method": {"name": "r²SCAN+rVV10, with Löwdin's projections of the states", "program": "our DFT code", "known_error": "In our tests on 61 crystals, our DFT code and VASP agreed within 0.05 eV on a centre and 1 point on a share nine times in ten, but another choice of orbitals often changes a share by 10 to 60% of itself, and typically moves a centre by 0.1 eV, or by 0.3 for an early metal's d and 0.7 for a metal's p."}, "notes": ["Our DFT code projects the states on free atoms' orbitals, made orthogonal by Löwdin's method, and our own script averages over energy, so counts and shares are approximate.", "A shell's centre is the mean energy of the middle 80% of its filled states, over all its element's atoms, and its marks are the means around their 10% and 90% points. Its count includes its share of the bonds, so a formally empty shell has one too.", "Energies are from the valence-band top, and states are counted down to −17 eV. A shell may have gaps between its marks, so its centre is a mean and needn't be a level. Weight in a distant band can pull a mark far out, and the centre too.", "The shares of the highest filled and the lowest empty state are means over any states that are degenerate with them. Those within 0.3 eV can differ, since a flatter band nearby can outweigh that state.", "The rest of the states lies in shells that aren't named, such as most elements' outer s, or in no orbital, as between the atoms.", "These states are calculated without spin–orbit coupling, which would split Br 4p and Tl 6p.", "The remaining notes are on the crystal's structure and ground state.", "Without spin–orbit coupling, the gap in r²SCAN+rVV10 of a halide of Tl or Pb is typically about 10% too narrow.", "With spin–orbit coupling a gap in r²SCAN+rVV10 is usually too narrow, so it needn't be nearer the real one than the gap without."], "structure": {"cell": {"a": 8.032, "b": 13.791, "c": 8.002, "beta": 109.27}, "sites": [["Tl", "2a", 0, 0, 0], ["Tl", "4g", 0, 0.3276, 0], ["Tl", "4h", 0, 0.1638, 0.5], ["Ga", "2d", 0, 0.5, 0.5], ["Br", "4i", 0.2654, 0, 0.7532], ["Br", "8j", 0.2381, 0.3399, 0.7387]], "relaxed_in": "r²SCAN+rVV10", "starting_structure": "a calculated one from the Alexandria database"}, "values": {"filled_shells": {"Tl 6s": {"electrons_per_atom": 1.9, "centre_eV": -4.12, "lower_mark_eV": -5.4, "upper_mark_eV": -0.9}, "Tl 6p": {"electrons_per_atom": 0.8, "centre_eV": null, "lower_mark_eV": null, "upper_mark_eV": -1.6}, "Ga 4s": {"electrons_per_atom": 1.9, "centre_eV": -3.21, "lower_mark_eV": -5.0, "upper_mark_eV": -0.4}, "Ga 4p": {"electrons_per_atom": 0.9, "centre_eV": null, "lower_mark_eV": null, "upper_mark_eV": -1.7}, "Br 4p": {"electrons_per_atom": 5.3, "centre_eV": -2.3, "lower_mark_eV": -4.2, "upper_mark_eV": -1.0}}, "shares_within_0.3_eV_of_the_valence_band_top_percent": {"Br 4p": 57, "Ga 4s": 20, "Tl 6s": 18, "Tl 6p": 3, "the rest": 1}, "shares_within_0.3_eV_of_the_conduction_band_bottom_percent": {"Tl 6p": 69, "Ga 4p": 13, "Br 4p": 3, "Tl 6s": 1, "the rest": 14}, "shares_of_the_highest_filled_state_percent": {"Br 4p": 59, "Tl 6s": 23, "Ga 4s": 17, "the rest": 1}, "shares_of_the_lowest_empty_state_percent": {"Tl 6p": 72, "Ga 4p": 13, "the rest": 15}}, "ground_state": {"method": "r²SCAN+rVV10", "program": "our DFT code", "energy_above_hull_meV_per_atom": 70, "magnetic_order": "none"}, "notes_on_the_results": {"notes": ["Part of Tl 6p lies far down, among the s bands, which pull its lower mark down to −14.6 eV, and can pull its centre too, which comes out at −4.43 eV, so neither is given as a value.", "Part of Ga 4p lies far down, among the s bands, which pull its lower mark down to −14.6 eV, and can pull its centre too, which comes out at −4.14 eV, so neither is given as a value."]}, "run_times": {"this_property": ["Our DFT code, r²SCAN+rVV10 single point with density of states (12 atoms, 4×4×4 k-mesh, 648-point k-mesh for the density of states): 32 s on 16 vCPUs (AMD EPYC)."]}}